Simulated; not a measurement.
{"formula": "Tb3Si2S8I", "space_group": "C2/c", "property": "lattice thermal conductivity", "of": {"temperature_K": 300}, "method": {"name": "the phonons' Boltzmann equation with three-phonon, four-phonon and isotope scattering, and wave-like tunnelling between branches, on forces from r²SCAN", "program": "Our DFT code, phono3py 4.13 and FourPhonon 1.3, with our own scripts for the force constants", "known_error": "In our test of r²SCAN near 300 K on 44 crystals that are bonded in three dimensions, it lay typically 13% above single crystals' measured values and 50% above polycrystals', and one in ten was off by a factor of 2."}, "notes": ["The conductivity is a mean over directions, for the perfect lattice as it is at 0 K, whether or not that survives to this temperature.", "The force constants were fitted to the forces in 70 randomly displaced supercells, with Born charges found by perturbation theory in our DFT code with r²SCAN.", "The strongest bonds set the cubic forces' share, which says little of a loosely held atom.", "The carriers' medians are weighted by the heat that each mode carries, and that of the free path needn't be the product of the other two. These medians follow whichever modes still carry the heat, so more scattering can raise them.", "Branches are counted from the lowest at each wavevector.", "The phonons' mesh has 210 wavevectors, and a listed mode's share of the heat is that of all its equivalent wavevectors together. The modes nearest Γ also stand for the longer waves that the mesh misses, so their shares, and those of the lowest frequencies, depend on the mesh.", "Tunnelling between branches is in the conductivity, and is left out of the shares of the heat and of the medians.", "The 4f levels of Tb, which scatter phonons and hold heat in a real crystal, are left out.", "An element's sites are numbered in the order in which the structure lists them.", "Wavevectors q are in the reciprocal axes of the conventional cell.", "Our tests of these vibrations against measurement had no crystal with a partly filled 4f shell in the core.", "The values leave out spin–orbit coupling.", "The remaining notes are on the crystal's structure and ground state.", "Tb is calculated as trivalent, with its 4f electrons held in the core, so their moment and levels are left out. Its PAW file is pslibrary's, regenerated with an added f projector that was set by agreement with VASP.", "The gap in r²SCAN is usually too narrow, but the 4f levels that are left out, above all Pr's and Tb's, can really lie inside a wide gap, and make the real one narrower still.", "With spin–orbit coupling a gap in r²SCAN is usually too narrow, so it needn't be nearer the real one than the gap without.", "The ground state's values with spin–orbit coupling are our DFT code's without it, plus the changes that VASP finds in r²SCAN, since our DFT code can't add it with our PAW files that hold 4f electrons in the core."], "caution": "The crystal's structure or ground state is in some doubt; see the notes after the results.", "structure": {"cell": {"a": 15.743, "b": 7.649, "c": 10.665, "beta": 99.41}, "sites": [["Tb", "4e", 0, 0.1143, 0.25], ["Tb", "8f", 0.2014, 0.3745, 0.6802], ["Si", "8f", 0.158, 0.0383, 0.0241], ["S", "8f", 0.0682, 0.1641, 0.5319], ["S", "8f", 0.1432, 0.2514, 0.1442], ["S", "8f", 0.147, 0.0982, 0.829], ["S", "8f", 0.2178, 0.4332, 0.4131], ["I", "4e", 0, 0.5199, 0.25]], "relaxed_in": "r²SCAN", "starting_structure": "a measured one from the Crystallography Open Database"}, "values": {"conductivity_W_per_m_K": 0.77, "conductivity_by_axis_W_per_m_K": {"a": 0.6, "b": 0.81, "c": 0.88}, "isotopically_pure_conductivity_W_per_m_K": 0.77, "conductivity_in_100_nm_grains_W_per_m_K": 0.66, "conductivity_by_axis_within_one_100_nm_grain_W_per_m_K": {"a": 0.54, "b": 0.68, "c": 0.76}, "frequency_below_which_heat_is_carried_in_100_nm_grains_cm-1": {"50%": 38, "90%": 199}, "percent_of_heat_by_the_lowest_three_branches_in_100_nm_grains": 56, "lattice_thermal_diffusivity_mm2_per_s": 0.48, "isochoric_heat_capacity_MJ_per_m3_K": 1.61, "heat_carriers": {"median_free_path_nm": 13, "median_speed_km_per_s": 2.0, "median_lifetime_ps": 5.8, "percent_of_heat_capacity_that_carries_half_the_heat": 0.44}, "frequency_below_which_heat_is_carried_cm-1": {"50%": 32, "90%": 165}, "percent_of_heat_by_frequency_cm-1": {"0 to 50": 68, "50 to 100": 16, "100 to 150": 5, "150 to 200": 4, "200 to 250": 3, "250 to 300": 3, "over 300": 2}, "percent_of_heat_by_branch": {"1": 15, "2": 27, "3": 22, "4": 2, "5": 3, "6": 2, "7 to 84": 30}, "modes_that_carry_the_most_heat": [{"branch": 2, "at": "q = (0, 0, 1/5)", "equivalent_wavevectors": 2, "frequency_cm-1": 18, "speed_km_per_s": 2.7, "lifetime_ps": 39, "percent_of_heat": 5.8}, {"branch": 3, "at": "q = (0, 1/7, 0)", "equivalent_wavevectors": 2, "frequency_cm-1": 26, "speed_km_per_s": 4.1, "lifetime_ps": 16, "percent_of_heat": 5.4}, {"branch": 2, "at": "q = (0, 1/7, 0)", "equivalent_wavevectors": 2, "frequency_cm-1": 17, "speed_km_per_s": 2.6, "lifetime_ps": 35, "percent_of_heat": 4.8}, {"branch": 3, "at": "q = (0, 0, 1/5)", "equivalent_wavevectors": 2, "frequency_cm-1": 29, "speed_km_per_s": 4.1, "lifetime_ps": 12, "percent_of_heat": 4.2}, {"branch": 3, "at": "q = (1/3, 0, 0)", "equivalent_wavevectors": 2, "frequency_cm-1": 30, "speed_km_per_s": 3.9, "lifetime_ps": 11, "percent_of_heat": 4.1}, {"branch": 2, "at": "q = (1/3, 1/7, 0)", "equivalent_wavevectors": 4, "frequency_cm-1": 21, "speed_km_per_s": 2.3, "lifetime_ps": 11, "percent_of_heat": 2.3}, {"branch": 3, "at": "q = (0, 1/7, 1/5)", "equivalent_wavevectors": 4, "frequency_cm-1": 39, "speed_km_per_s": 2.7, "lifetime_ps": 9.1, "percent_of_heat": 2.3}, {"branch": 2, "at": "q = (0, 1/7, 1/5)", "equivalent_wavevectors": 4, "frequency_cm-1": 20, "speed_km_per_s": 2.1, "lifetime_ps": 14, "percent_of_heat": 2.2}], "heat_capacity_weighted_anharmonic_linewidth_percent_of_frequency": 3.4, "cubic_forces_at_classical_thermal_displacements_percent_of_harmonic": 16, "four_phonon_percent_of_heat_carrying_phonons_scattering": 14, "tunnelling_percent_of_conductivity": 30}, "ground_state": {"method": "r²SCAN", "program": "our DFT code", "energy_above_hull_meV_per_atom": 13, "magnetic_order_without_4f_moments": "none"}, "notes_on_the_results": {"notes": ["The conductivity would be 13% higher without four-phonon scattering, and unchanged in the relaxation-time approximation.", "Our own correction for the longest sound waves, which phono3py's mesh samples poorly, gives 13% of the conductivity.", "The grains' walls are taken to scatter every phonon. The conductivity in grains includes 0.23 W/(m K) of tunnelling, which was calculated again with the walls' scattering added to the modes' widths. The values by axis within one grain include tunnelling.", "Tunnelling isn't calculated again for the mean values without four-phonon scattering and with one isotope of each element, but is held at 0.23 W/(m K).", "By the fitted force constants, the lowest optical mode at Γ is 43 cm⁻¹, moving the atoms mostly along c, with 60% of its kinetic energy on I and 32% on Tb (28% on Tb1); and the lowest mode of the waves that double the cell, at the zone-boundary point q = (1, 0, 0), is 28 cm⁻¹, moving the atoms mostly along c, with 57% of its kinetic energy on Tb (46% on Tb2 and 11% on Tb1) and 34% on S (10% on S1). Under 40 cm⁻¹ the fit can be off by tens of cm⁻¹, and can hide a weak instability. A mode can be low because its atoms are heavy, so these shares needn't show which atom is held most loosely.", "A separate calculation of its harmonic spectrum, by frozen waves, found no imaginary mode at its own wavevectors.", "The remaining notes are on the crystal's structure and ground state.", "The ground state's band edges weren't searched for again with spin–orbit coupling, so its gap with that may be too wide."]}, "run_times": {"this_property": ["Drawing of randomly displaced supercells: 2 s on 4 vCPUs (AMD EPYC).", "Our DFT code, r²SCAN single point, 72 runs: from 9 s (84 atoms, 2 k-points) to 3.4 min (140 atoms, 4 k-points) on 16 vCPUs, summing to 32 min.", "Our DFT code, r²SCAN single point, 2 runs (84 atoms, 1 k-point): 24 to 27 s each on 4 vCPUs (Intel Xeon).", "Our DFT code, r²SCAN DFPT permittivity and Born charges with their ground state (28 atoms, 30 k-points, 240-point k-mesh for the field's response in a reduced basis): 7.7 min on 16 vCPUs (AMD EPYC).", "phono3py and FourPhonon, phonon Boltzmann transport with three-phonon scattering and randomly sampled four-phonon processes, after a fit of force constants to given forces (28 atoms, 210 three-phonon q-points): 6.9 min on 16 vCPUs (AMD EPYC).", "Together these used 12 vCPU-hours."]}}